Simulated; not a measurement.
{"formula": "ZnInGaSe2S2", "space_group": "P1", "property": "refractive index and optical absorption", "method": {"name": "r²SCAN by independent particles, moved to HSE06's gap, without excitons, local fields, phonons or spin–orbit coupling", "program": "dft", "known_error": "In our tests on 54 crystals with direct gaps over 1.2 eV, it missed the refractive index measured below the gap by 3% on average, while Abbe numbers were about a quarter too high, and absorption near the edge was often only half the measured."}, "notes": ["The onsets share the error of HSE06's gap. In our tests on 150 semiconductors to which it gave 1 to 4 eV, HSE06 missed the measured gap by 0.3 eV on average, and was up to about 1 eV too narrow in ionic ones.", "The remaining notes are on the crystal's structure and ground state.", "The gap in r²SCAN is typically 20 to 30% too narrow, by our tests."], "caution": "Some of these results are doubtful; see the notes after them.", "values": {"refractive_index_at_long_wavelengths": 2.44, "electronic_permittivity": 5.95, "refractive_index_at_589_nm": 2.61, "refractive_index_at_589_nm_by_polarisation": {"at 33° from a": 2.59, "at 54° from b": 2.61, "at 38° from c": 2.63}, "birefringence_at_long_wavelengths": 0.022, "birefringence_at_589_nm": 0.034, "abbe_number": null, "onset_of_direct_absorption_at_1_per_μm_eV": 2.62, "onset_above_band_gap_eV": 0.08, "onset_of_direct_absorption_at_10_per_μm_eV": 3.48, "direct_absorption_at_589_nm_per_μm": 0, "efficiency_of_an_ideal_solar_cell_0.5_μm_thick_by_direct_absorption_percent": 10.2}, "structure": {"cell": {"a": 5.621, "b": 5.655, "c": 6.658, "alpha": 114.23, "beta": 114.99, "gamma": 89.98}, "sites": [["Zn", "1a", 0, 0, 0], ["In", "1a", 0.5017, 0.485, 0.0029], ["Ga", "1a", 0.7406, 0.2396, 0.5015], ["Se", "1a", 0.105, 0.6188, 0.7211], ["Se", "1a", 0.9079, 0.8836, 0.2812], ["S", "1a", 0.3746, 0.3548, 0.2643], ["S", "1a", 0.6311, 0.1052, 0.7382]], "relaxed_in": "r²SCAN", "starting_structure": "a calculated one from the Open Quantum Materials Database"}, "ground_state": {"method": "r²SCAN", "program": "dft", "energy_above_hull_meV_per_atom": 18, "magnetic_order": "none"}, "notes_on_the_results": {"notes": ["Every transition is moved up by 0.51 eV, which makes the least direct gap 2.54 eV, as in HSE06. That is also its band gap.", "The transition across r²SCAN's least direct gap, at Γ, is allowed: its Kane energy 2|p|²/m is 3.0 eV, as a mean over polarisations. Another strong transition lies only 0.07 eV higher, and isn't counted.", "Some polarisation reaches 1 per μm at 2.55 eV, and at 2.72 eV all of them do, a spread of 0.17 eV.", "Up to 10 eV, the mean ε₂, smoothed, has a peak of 9.7 at 6.1 eV.", "The mean index rises by 0.1989 from 656 to 486 nm, for an Abbe number of 8.1, which doesn't count, since the crystal absorbs at or near those wavelengths.", "Sunlight (AM1.5G) offers 5.8 mA/cm² above the band gap of 2.54 eV, of which a film 500 nm thick on a mirror, with no reflection at its front, absorbs 5.0. With only the radiative loss of a perfect absorber with that gap, a film's efficiency would be 10.2%.", "Spin–orbit coupling, which is left out, narrows the band gap by 0.06 eV, and may move the onsets by as much."]}, "run_times": {"this_property": ["HSE06 single point (7 atoms, 4×4×4 k-mesh): 30 s on 16 vCPUs (AMD EPYC).", "r²SCAN single point with independent-particle optics, 2 runs (7 atoms, 120 k-points): 25 s (1 k-point for the optics, 13 empty bands) and 16 min (32 empty bands) on 4 vCPUs (AMD EPYC).", "Together these used 74 vCPU-minutes."]}}